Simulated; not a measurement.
{"formula": "BaCuAl", "space_group": "Pnma", "property": "electric field gradients and quadrupole couplings", "method": {"name": "r²SCAN", "program": "dft", "known_error": "In our tests on 74 crystals, 83 quadrupole couplings of various elements lay typically 10% from the measured ones, and within 25% four times in five, though small ones can be far off."}, "notes": ["The gradients are for atoms at rest. Vzz is the tensor's principal value of largest size. A coupling is the size of eQVzz/h, for the isotope's tabulated quadrupole moment Q (Stone, IAEA, INDC(NDS)-0833, 2021)."], "caution": "Some of these results are doubtful; see the notes after them.", "values": {"sites": {"Ba": {"Vzz_1e21_V_per_m2": -4.94, "asymmetry": 0.17, "isotope": "137Ba", "quadrupole_coupling_size_MHz": 28.2, "highest_NQR_line_MHz": 14.2}, "Cu": {"Vzz_1e21_V_per_m2": -3.59, "asymmetry": 0.98, "isotope": "63Cu", "quadrupole_coupling_size_MHz": 19.1, "highest_NQR_line_MHz": 11.0}, "Al": {"Vzz_1e21_V_per_m2": 2.35, "asymmetry": 0.29, "isotope": "27Al", "quadrupole_coupling_size_MHz": 8.32, "highest_NQR_line_MHz": 2.46}}}, "structure": {"cell": {"a": 7.531, "b": 4.342, "c": 10.116}, "sites": [["Ba", "4c", 0.0401, 0.25, 0.1808], ["Cu", "4c", 0.3074, 0.25, 0.9235], ["Al", "4c", 0.1225, 0.25, 0.5233]], "relaxed_in": "r²SCAN", "starting_structure": "a calculated one from the Alexandria database"}, "ground_state": {"method": "r²SCAN", "program": "dft", "energy_above_hull_meV_per_atom": 80, "magnetic_order": "none"}, "notes_on_the_results": {"notes": ["By Löwdin's projections, Cu's d orbitals hold 9.75 electrons, and dxy + dx²−y² − (dxz + dyz)/2 − dz² is +0.03, with z along the axis of Vzz. These counts move charge from anions to cations, so they compare only between sites with like neighbours, and to about 0.03 electron. A positive imbalance makes Vzz more positive, but uneven p orbitals, which aren't counted, often outweigh it.", "At Ba and Al, a coarser mesh of k-points may change the gradient by up to a quarter, or by 0.04 × 10²¹ V/m² where it is small.", "Where the asymmetry is near 1, Vzz's sign and axis say little.", "The remaining notes are on the crystal's structure and ground state.", "Another structure of this formula, one from Alexandria in space group P4/nmm, lies 36 meV per atom below the crystal."]}, "run_times": {"this_property": ["r²SCAN single point with electric field gradients, 2 runs (12 atoms): 12 s (270 k-points) and 25 s (600 k-points) on 16 vCPUs (Intel Xeon).", "r²SCAN single point (12 atoms, 270 k-points): 25 s on 16 vCPUs (Intel Xeon).", "Together these used 17 vCPU-minutes."]}}